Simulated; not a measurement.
{"material": "amorphous SiO₂/largely crystalline HfO₂ with an oxide layer of 50% Mo and 50% Y", "family": "dipole layers between amorphous silica and largely crystalline hafnia", "design": {"dopant": "Y", "codopant": "Mo", "share": 50}, "added_cations_1e14_per_cm2": {"Mo": 3.63, "Y": 3.63}, "method": "Learned potentials made this structure. NEP89 quenched the two films, and PET-MAD relaxed them, and then, with every mass set to 25 u, melted the middle of the stack at 5000 K, held it at 3200 K for 4.5 ps, cooled it to 1400 K in 9 ps and then to 100 K, and relaxed it. r²SCAN at 500 eV (PAW, Γ point, dipole correction) then relaxed it for up to 12 steps, towards 0.12 eV/Å. Atoms tagged 0 stayed where the potentials put them, and those tagged 2 moved as one body. The undoped stacks' and crystalline oxides' values were calculated beforehand in the DFT code, with the same PAW files. A threshold shift is the vacuum step of a blank, which is the same stack with a layer of HfO₂, less this stack's.", "check_against_measurements": "This method missed its check: for six elements, differences between mean shifts were 0.32 V off, where 0.25 was allowed and predicting no change gives 0.44. That supports a large change's direction, and not its size. The other quantities are unchecked. No measured shift was compared for Mo. Measured with Y alone, in other stacks: −0.14 V for 0.1 nm of its oxide, and −0.22 V for 0.7 nm (Zheng et al., IEEE Transactions on Electron Devices, 2022).", "limits": "There is no silicon channel, gate metal or fixed charge, and the layer was put at the interface by hand. The potentials have no explicit long-range electrostatics. PET-MAD's energies favour large dipoles more than r²SCAN's do, so it probably exaggerates differences between layers. The slab's free faces can set its gap. The melt's height is fixed by an assumed volume for each oxide, which the added thickness mostly repeats.", "note": "This is one small glass. Its step scatters from glass to glass by 0.6 to 1.2 V, depending on the layer, so only the mean of many is a prediction. A state's shares are as the DFT code divides it among the atoms, and another division would give other shares.", "zero_of_the_shifts": "The blank only adds HfO₂ to HfO₂, which should shift nothing, yet its vacuum step lies 0.26 ± 0.05 V from that of the stack with no layer, for an unknown cause. So the zero of these shifts is unsure by about that much, and those from the blank were mostly more negative than the measured ones. This layer's mean shift is negative from the blank and positive from the stack with no layer, so the calculation doesn't show which way it moves a threshold.", "threshold_shift_of_all_cells_V": {"mean": -0.226, "standard_error": 0.074, "cells": 128, "mean_from_the_stack_with_no_layer": 0.039}, "r2SCAN": {"vacuum_step_hafnia_less_silica_eV": -1.357, "slab_gap_eV": 2.231, "highest_filled_state_shares": {"O": 0.96, "Si": 0.02, "Hf": 0.02, "Y": 0.0, "Mo": 0.0}, "lowest_empty_state_shares": {"O": 0.38, "Si": 0.01, "Hf": 0.02, "Y": 0.01, "Mo": 0.57}, "threshold_shift_V": -0.332, "largest_force_left_eV_per_angstrom": 0.073, "dopants": {"Mo": {"effective_coordination_number": 4.4, "oxygen_bond_angstrom": 1.832, "share_of_its_oxygens_on_Si": 0.19, "share_of_its_oxygens_on_Hf": 0.67}, "Y": {"effective_coordination_number": 5.48, "oxygen_bond_angstrom": 2.269, "share_of_its_oxygens_on_Si": 0.26, "share_of_its_oxygens_on_Hf": 0.68}}, "Si_O_Si_bridges": 40, "oxygens_on_one_Si": 16, "O_O_bonds": 0}, "structure_from_the_learned_potentials": {"cell_angstrom": [10.5, 10.5, 30.0], "elements": "O O O O O O O O O Si O O Si Si O Si Si Si O O O O O O O Si O O O O O Si O O O O O O O O O O Si Si Si O Si O O O Si O O O Si Si O O Si Si Si O Si O Si Si O O Si O Si Si O Hf O O O O O O O Hf Hf O O O Hf Hf O Hf O O O Hf Hf O Hf O O O Hf O O O O O O Hf O O O O Hf O O Hf O Hf Hf O O O O Hf O Hf O O O O O Hf O Hf Hf O Hf Hf O Hf O Hf O O O O O O O O Y O O Mo Y O O O O O O O Y Y O Mo O Mo Mo O", "tags": "10010001001010111010110111011000110111100011001000000010111011111011000022212112122111212112221111111212121121222111112212211211122222122122212211111111111111111111111111", "positions_angstrom": [[2.172, 2.761, 10.06], [7.977, 2.748, 6.919], [0.426, 9.484, 7.501], [4.384, 8.901, 10.929], [2.584, 2.646, 5.791], [4.185, 0.449, 6.252], [9.515, 9.741, 5.314], [1.342, 5.819, 9.728], [2.039, 4.202, 7.817], [7.746, 1.691, 8.114], [2.675, 10.191, 12.887], [6.371, 1.012, 7.657], [3.19, 1.923, 9.117], [0.568, 9.525, 5.874], [7.018, 3.819, 19.047], [5.095, 4.392, 9.362], [1.32, 3.335, 11.304], [9.56, 9.828, 8.289], [8.76, 0.438, 16.658], [1.297, 8.131, 5.377], [8.848, 6.032, 10.085], [3.934, 0.634, 9.749], [8.597, 4.931, 5.677], [10.484, 7.13, 11.472], [7.528, 2.157, 9.646], [3.129, 4.187, 13.538], [0.085, 3.268, 6.289], [3.558, 5.548, 14.281], [5.142, 4.404, 10.988], [8.351, 9.051, 7.533], [9.152, 0.88, 8.118], [5.559, 10.349, 6.91], [4.473, 3.357, 13.342], [10.487, 4.275, 11.137], [2.138, 6.81, 7.553], [1.871, 8.737, 10.846], [9.877, 9.295, 9.819], [5.836, 1.989, 11.666], [0.435, 2.673, 16.752], [9.245, 4.48, 8.261], [2.243, 1.184, 7.943], [7.773, 6.522, 7.628], [10.418, 5.8, 10.554], [9.787, 6.789, 15.187], [9.147, 3.828, 6.753], [1.614, 5.299, 5.494], [5.685, 3.494, 12.243], [8.038, 7.598, 5.291], [1.598, 0.23, 5.541], [6.657, 4.666, 8.888], [1.607, 3.85, 6.299], [4.051, 5.562, 8.811], [10.165, 6.702, 6.657], [6.602, 9.758, 5.77], [7.001, 1.22, 10.88], [1.216, 6.734, 6.218], [7.021, 2.168, 15.613], [8.236, 6.776, 14.703], [4.957, 9.869, 9.728], [2.69, 1.112, 6.374], [7.813, 4.781, 17.979], [1.519, 7.12, 18.821], [0.267, 8.682, 11.075], [6.428, 10.337, 10.259], [3.086, 8.925, 11.949], [8.066, 5.465, 8.809], [4.434, 2.984, 8.8], [8.223, 0.983, 11.889], [8.619, 6.443, 6.255], [5.19, 9.317, 8.142], [2.451, 5.576, 8.565], [8.099, 9.102, 5.921], [5.588, 4.015, 22.891], [4.118, 7.515, 24.279], [2.823, 2.268, 24.654], [5.249, 0.06, 17.051], [5.265, 9.265, 24.704], [6.875, 5.657, 21.117], [10.237, 5.229, 15.346], [8.118, 4.016, 22.701], [2.834, 6.454, 16.62], [6.705, 5.765, 23.182], [1.454, 2.268, 23.179], [7.308, 4.942, 16.46], [9.404, 5.945, 20.649], [9.863, 2.53, 14.244], [1.455, 9.267, 23.176], [9.918, 0.93, 12.802], [0.016, 2.265, 24.705], [5.786, 9.612, 18.911], [4.694, 0.602, 19.982], [2.824, 9.27, 24.651], [2.822, 5.771, 24.652], [4.118, 0.515, 24.281], [8.374, 4.226, 20.701], [2.123, 0.84, 18.622], [2.723, 4.255, 20.485], [4.459, 3.068, 20.573], [0.39, 7.721, 14.495], [1.624, 4.07, 18.845], [3.046, 10.33, 17.118], [2.868, 7.517, 22.694], [7.125, 9.41, 20.772], [5.263, 5.764, 24.704], [7.301, 8.921, 17.492], [8.073, 5.768, 24.658], [6.989, 0.922, 18.945], [3.753, 7.06, 18.494], [0.338, 4.018, 22.892], [5.644, 7.718, 19.495], [0.339, 7.517, 22.891], [0.017, 9.267, 24.704], [9.369, 7.516, 24.284], [9.777, 0.361, 19.31], [9.445, 2.532, 20.663], [7.612, 7.342, 20.305], [9.397, 8.235, 19.663], [2.704, 0.35, 20.495], [4.117, 4.014, 24.282], [8.118, 0.517, 22.699], [9.342, 4.324, 18.293], [8.075, 2.269, 24.659], [8.12, 7.516, 22.7], [1.656, 9.241, 14.401], [1.519, 5.723, 21.142], [6.706, 2.267, 23.184], [0.434, 0.42, 14.559], [1.528, 9.246, 20.989], [3.052, 7.82, 13.227], [2.868, 0.517, 22.695], [5.59, 0.517, 22.892], [9.371, 0.515, 24.282], [0.34, 0.517, 22.888], [1.454, 5.768, 23.178], [7.141, 7.166, 16.447], [5.265, 2.266, 24.709], [6.706, 9.266, 23.181], [8.296, 0.747, 20.555], [5.592, 7.516, 22.891], [9.368, 4.016, 24.285], [8.074, 9.269, 24.657], [0.508, 7.392, 20.501], [2.866, 4.017, 22.697], [0.016, 5.767, 24.706], [5.661, 7.232, 14.688], [7.573, 6.344, 18.418], [9.579, 7.263, 16.773], [1.814, 2.149, 20.923], [3.656, 9.134, 18.701], [3.457, 8.875, 15.5], [9.82, 9.314, 17.717], [1.308, 9.485, 16.609], [6.974, 10.034, 14.792], [1.002, 2.164, 15.206], [0.36, 2.279, 19.033], [10.45, 9.553, 12.41], [7.006, 4.042, 12.949], [2.317, 4.292, 12.166], [3.916, 5.523, 19.62], [4.932, 2.653, 17.948], [2.036, 3.52, 14.572], [0.811, 1.996, 12.026], [0.752, 5.487, 17.42], [8.225, 4.051, 14.647], [6.955, 2.314, 21.085], [5.611, 2.342, 19.464], [2.491, 1.218, 15.681], [3.987, 7.111, 15.164], [7.032, 0.498, 16.184], [5.103, 7.084, 16.922]]}, "structure_after_r2SCAN": {"cell_angstrom": [10.5, 10.5, 30.0], "elements": "O O O O O O O O O Si O O Si Si O Si Si Si O O O O O O O Si O O O O O Si O O O O O O O O O O Si Si Si O Si O O O Si O O O Si Si O O Si Si Si O Si O Si Si O O Si O Si Si O Hf O O O O O O O Hf Hf O O O Hf Hf O Hf O O O Hf Hf O Hf O O O Hf O O O O O O Hf O O O O Hf O O Hf O Hf Hf O O O O Hf O Hf O O O O O Hf O Hf Hf O Hf Hf O Hf O Hf O O O O O O O O Y O O Mo Y O O O O O O O Y Y O Mo O Mo Mo O", "tags": "10010001001010111010110111011000110111100011001000000010111011111011000022212112122111212112221111111212121121222111112212211211122222122122212211111111111111111111111111", "positions_angstrom": [[2.218, 2.801, 10.044], [7.977, 2.748, 6.919], [0.426, 9.484, 7.501], [4.401, 8.879, 10.874], [2.584, 2.646, 5.791], [4.185, 0.449, 6.252], [9.515, 9.741, 5.314], [1.34, 5.828, 9.722], [2.039, 4.202, 7.817], [7.746, 1.691, 8.114], [2.724, 10.232, 12.776], [6.371, 1.012, 7.657], [3.21, 1.932, 9.098], [0.568, 9.525, 5.874], [7.025, 4.034, 18.84], [5.091, 4.38, 9.328], [1.386, 3.403, 11.287], [9.56, 9.828, 8.289], [8.729, 0.538, 16.327], [1.297, 8.131, 5.377], [8.858, 6.039, 10.078], [3.955, 0.648, 9.74], [8.597, 4.931, 5.677], [10.487, 7.152, 11.468], [7.513, 2.174, 9.635], [3.176, 4.285, 13.488], [0.085, 3.268, 6.289], [3.781, 5.624, 14.147], [5.083, 4.352, 10.946], [8.351, 9.051, 7.533], [9.152, 0.88, 8.118], [5.559, 10.349, 6.91], [4.43, 3.317, 13.297], [10.51, 4.292, 11.136], [2.138, 6.81, 7.553], [1.88, 8.732, 10.786], [9.869, 9.297, 9.813], [5.829, 1.953, 11.664], [0.407, 2.745, 16.592], [9.245, 4.48, 8.261], [2.243, 1.184, 7.943], [7.773, 6.522, 7.628], [10.424, 5.817, 10.552], [9.775, 6.923, 15.005], [9.147, 3.828, 6.753], [1.614, 5.299, 5.494], [5.643, 3.466, 12.202], [8.038, 7.598, 5.291], [1.598, 0.23, 5.541], [6.657, 4.666, 8.888], [1.607, 3.85, 6.299], [4.051, 5.562, 8.811], [10.165, 6.702, 6.657], [6.602, 9.758, 5.77], [6.999, 1.218, 10.859], [1.216, 6.734, 6.218], [7.008, 2.364, 15.424], [8.243, 6.938, 14.479], [4.974, 9.878, 9.71], [2.69, 1.112, 6.374], [7.832, 4.996, 17.782], [1.564, 7.326, 18.61], [0.282, 8.697, 11.048], [6.448, 10.331, 10.237], [3.101, 8.943, 11.871], [8.066, 5.465, 8.809], [4.445, 2.98, 8.732], [8.247, 0.99, 11.832], [8.619, 6.443, 6.255], [5.19, 9.317, 8.142], [2.451, 5.576, 8.565], [8.099, 9.102, 5.921], [5.656, 4.245, 22.666], [4.186, 7.745, 24.053], [2.89, 2.498, 24.428], [5.24, 0.27, 16.83], [5.333, 9.495, 24.479], [6.942, 5.868, 20.89], [10.21, 5.364, 15.199], [8.185, 4.246, 22.476], [2.831, 6.633, 16.4], [6.772, 5.995, 22.957], [1.522, 2.498, 22.953], [7.314, 5.135, 16.268], [9.474, 6.168, 20.435], [9.859, 2.663, 14.082], [1.523, 9.497, 22.951], [9.956, 1.016, 12.702], [0.084, 2.495, 24.48], [5.805, 9.813, 18.692], [4.737, 0.798, 19.774], [2.891, 9.5, 24.426], [2.89, 6.001, 24.427], [4.186, 0.745, 24.056], [8.446, 4.454, 20.471], [2.177, 1.049, 18.428], [2.769, 4.469, 20.266], [4.483, 3.245, 20.367], [0.428, 7.822, 14.36], [1.656, 4.276, 18.628], [3.063, 10.527, 16.918], [2.936, 7.747, 22.469], [7.167, 9.634, 20.549], [5.331, 5.994, 24.479], [7.258, 9.11, 17.232], [8.14, 5.998, 24.432], [6.996, 1.136, 18.708], [3.783, 7.236, 18.274], [0.406, 4.248, 22.667], [5.684, 7.93, 19.288], [0.407, 7.747, 22.666], [0.084, 9.497, 24.479], [9.437, 7.746, 24.059], [9.749, 0.592, 19.032], [9.478, 2.734, 20.464], [7.652, 7.558, 20.086], [9.438, 8.455, 19.443], [2.77, 0.58, 20.295], [4.185, 4.244, 24.057], [8.186, 0.747, 22.474], [9.354, 4.537, 18.124], [8.142, 2.499, 24.434], [8.188, 7.746, 22.474], [1.634, 9.379, 14.288], [1.587, 5.955, 20.916], [6.773, 2.497, 22.959], [0.394, 0.539, 14.461], [1.582, 9.477, 20.766], [3.061, 7.848, 13.15], [2.936, 0.747, 22.47], [5.658, 0.747, 22.666], [9.439, 0.745, 24.057], [0.407, 0.747, 22.662], [1.521, 5.998, 22.953], [7.135, 7.341, 16.208], [5.333, 2.496, 24.483], [6.774, 9.496, 22.956], [8.307, 0.968, 20.323], [5.66, 7.746, 22.665], [9.436, 4.246, 24.06], [8.142, 9.499, 24.431], [0.561, 7.62, 20.285], [2.933, 4.247, 22.472], [0.083, 5.997, 24.481], [5.696, 7.528, 14.522], [7.6, 6.552, 18.222], [9.552, 7.438, 16.571], [1.861, 2.373, 20.715], [3.704, 9.31, 18.462], [3.463, 9.033, 15.337], [9.804, 9.51, 17.486], [1.321, 9.656, 16.448], [6.853, 10.266, 14.499], [0.994, 2.314, 15.04], [0.413, 2.472, 18.86], [10.516, 9.624, 12.357], [6.962, 4.082, 12.839], [2.363, 4.411, 12.111], [3.978, 5.714, 19.407], [4.941, 2.869, 17.741], [2.034, 3.749, 14.543], [0.942, 2.064, 12.058], [0.79, 5.695, 17.218], [8.219, 4.17, 14.493], [6.988, 2.527, 20.856], [5.65, 2.56, 19.242], [2.496, 1.347, 15.425], [4.015, 7.275, 14.969], [6.988, 0.669, 15.924], [5.114, 7.144, 16.712]]}, "run_times": ["melt and quench of 2 cells with the learned potential PET-MAD, 64 runs (170 atoms): 2,051 to 5,493 s each on 4 vCPUs (AMD EPYC, Intel Xeon).", "r²SCAN relaxation, 128 runs (170 atoms): 131 to 1,350 s each on 16 vCPUs (AMD EPYC, Intel Xeon).", "HSE06 single point, 4 runs (170 atoms): 487 to 845 s each on 16 vCPUs (AMD EPYC, Intel Xeon)."]}